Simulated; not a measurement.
{"formula": "La4Ag3Au", "space_group": "Pm", "property": "electric field gradients and quadrupole couplings", "method": {"name": "r²SCAN", "program": "dft", "known_error": "These runs use's own PAW data, which differ from the ground state's."}, "notes": ["The gradients are for atoms at rest. Vzz is the tensor's principal value of largest size. A coupling is the size of eQVzz/h, for the isotope's tabulated quadrupole moment Q (Stone, IAEA, INDC(NDS)-0833, 2021). A site's number counts its element's sites in the structure's order.", "Spin–orbit coupling is left out, which can move the gradients at and beside Au. In our tests it moved some heavy elements' by next to nothing, and Bi's in Bi₂Se₃ by over half."], "structure": {"cell": {"a": 5.964, "b": 4.941, "c": 7.703, "beta": 89.96}, "sites": [["La", "1a", 0, 0, 0], ["La", "1a", 0.2136, 0, 0.5105], ["La", "1b", 0.4825, 0.5, 0.136], ["La", "1b", 0.7199, 0.5, 0.6434], ["Ag", "1a", 0.5011, 0, 0.8601], ["Ag", "1a", 0.7164, 0, 0.3558], ["Ag", "1b", 0.98, 0.5, 0.2838], ["Au", "1b", 0.2181, 0.5, 0.7803]], "relaxed_in": "r²SCAN", "starting_structure": "a calculated one from the Open Quantum Materials Database"}, "values": {"sites": {"La1": {"Vzz_1e21_V_per_m2": 10.2, "asymmetry": 0.05, "isotope": "139La", "quadrupole_coupling_size_MHz": 50.7, "highest_NQR_line_MHz": 10.9}, "La2": {"Vzz_1e21_V_per_m2": 10.6, "asymmetry": 0.02, "isotope": "139La", "quadrupole_coupling_size_MHz": 52.6, "highest_NQR_line_MHz": 11.3}, "La3": {"Vzz_1e21_V_per_m2": 9.43, "asymmetry": 0.12, "isotope": "139La", "quadrupole_coupling_size_MHz": 47.0, "highest_NQR_line_MHz": 10.0}, "La4": {"Vzz_1e21_V_per_m2": 6.44, "asymmetry": 0.13, "isotope": "139La", "quadrupole_coupling_size_MHz": 32.1, "highest_NQR_line_MHz": 6.86}, "Ag1": {"Vzz_1e21_V_per_m2": -6.62, "asymmetry": 0.47}, "Ag2": {"Vzz_1e21_V_per_m2": -7.67, "asymmetry": 0.37}, "Ag3": {"Vzz_1e21_V_per_m2": -8.91, "asymmetry": 0.37}, "Au": {"Vzz_1e21_V_per_m2": -15.9, "asymmetry": 0.45, "Vzz_axis": "along b", "isotope": "197Au", "quadrupole_coupling_size_MHz": 210, "highest_NQR_line_MHz": 108}}}, "ground_state": {"method": "r²SCAN", "program": "dft", "energy_above_hull_meV_per_atom": 0, "magnetic_order": "none"}, "notes_on_the_results": {"notes": ["By Löwdin's projections in the DFT code, Au's d orbitals hold 9.56 electrons, and dxy + dx²−y² − (dxz + dyz)/2 − dz² is 0.00, with z along the axis of Vzz. These counts move charge from anions to cations, so they compare only between sites with like neighbours, and to about 0.03 electron. A positive imbalance makes Vzz more positive, but uneven p orbitals, which aren't counted, often outweigh it.", "The gradient at Au is less sure than the known error says. Those of linear gold(I) were 11 to 38% too small, and those of square-planar gold(III) up to 1.9 mm/s off, most of all where the measured one is near zero.", "At La1, La2, La3, La4, Ag1, Ag2 and Ag3, a coarser mesh of k-points may change the gradient by up to a quarter, or by 0.04 × 10²¹ V/m² where it is small."]}, "run_times": {"this_property": ["r²SCAN single point with electric field gradients (8 atoms, 1,680 k-points): 2.2 min on 16 vCPUs (Intel Xeon).", "r²SCAN single point with electric field gradients on a coarser k-mesh as a check (8 atoms, 840 k-points): 3.0 min on 4 vCPUs (Intel Xeon).", "r²SCAN single point (8 atoms, 400 k-points): 26 s on 16 vCPUs (AMD EPYC).", "Together these used 54 vCPU-minutes."]}}